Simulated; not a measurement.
{"formula": "Cu2BeSiSe4", "space_group": "I-42m", "property": "second-order optical susceptibility", "method": {"name": "r²SCAN perturbation theory to third order, for the electrons at low frequency with the ions held", "program": "The DFT code for the response for the crystal's structure, with our own scripts for the figures over directions", "known_error": "In our tests on CdTe, ZnGeP₂, GaAs and ZnO, whose gaps in r²SCAN are under 1.5 eV, the largest entries were 1.2, 1.2, 1.35 and 3.2 times those measured with infrared light (ZnO's by Zu et al., arXiv:2304.14532), and a smaller entry was far rougher."}, "notes": ["The response has local fields but no excitons, and keeps r²SCAN's own gap, which is about 1.0 eV on its k-mesh, though a mesh can miss the band edges.", "d is half of χ⁽²⁾, in Voigt's notation with x, y and z along a, b and c. Symmetry, and Kleinman's at low frequency, gives the entries that aren't listed, and all change sign in the inverted crystal.", "A powder's d is Kurtz and Perry's root mean square over orientations, which ignores phase matching. The largest d is a size, without its sign.", "Copper's filled 3d levels lie too high in r²SCAN, which often makes the gap far too narrow, so the electrons' response may be several times too large.", "A direction in square brackets is a lattice vector's.", "The remaining notes are on the crystal's structure and ground state.", "Another structure of this formula, one from our own calculations in space group I-4, lies 34 meV per atom below the crystal.", "r²SCAN puts Cu's and Ag's filled d levels too high, so such a compound's gap is typically 0.6 to 1.1 eV too narrow, and can close."], "values": {"powder_d_pm_per_V": 0.99, "largest_d_with_pump_and_harmonic_polarised_alike_pm_per_V": 1.36, "light_polarised_for_that_d": "along [221]", "d_pm_per_V": {"d14": -1.18}, "refractive_indices_for_light_polarised": {"across c": 2.764, "along c": 2.909}, "miller_ratio_pm_per_V": 0.003}, "structure": {"cell": {"a": 5.312, "c": 11.176}, "sites": [["Cu", "4d", 0, 0.5, 0.25], ["Be", "2a", 0, 0, 0], ["Si", "2b", 0, 0, 0.5], ["Se", "8i", 0.247, 0.247, 0.1187]], "relaxed_in": "r²SCAN", "starting_structure": "a calculated one, made by putting other elements into a structure from the Materials Project or the Crystallography Open Database and relaxing it with the learned potential PET-OMat"}, "ground_state": {"method": "r²SCAN", "program": "dft", "energy_above_hull_meV_per_atom": 37, "magnetic_order": "none"}, "notes_on_the_results": {"notes": ["Miller's ratio is the powder's d over the cube of the mean linear susceptibility. The run bounds its own numerical error at 0.01 pm/V in an entry of d, which leaves out the errors of the cutoff and the PAW data.", "The structure was relaxed with older ones."]}, "run_times": {"this_property": ["r²SCAN DFPT Raman tensors and χ⁽²⁾ with their ground state (8 atoms, 5×5×5 k-mesh, further k-points of its own for the field's response): 13 min on 16 vCPUs (Intel Xeon)."]}}